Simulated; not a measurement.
{"formula": "Cs2Pd2NpTe4", "space_group": "C2/m", "property": "relaxed structure and formation energy", "method": {"name": "r²SCAN+rVV10", "program": "dft", "known_error": "On compounds of Pa to Cm in our tests, with or without rVV10, it missed over 50 measured formation enthalpies by 0.07 to 0.08 eV per atom and 147 volumes by 2.2% on average. Its competing phases and elements may have used any of our builds."}, "notes": ["A learned potential took the relaxation's first steps, and DFT finished it. No distortion of lower symmetry was looked for, except any that an order of spins or orbitals brings, so the crystal may be unstable against one.", "In our tests the cohesive energies of 22 transition metals missed by 0.4 eV per atom on average, and a compound carries its elements' errors in proportion.", "In our tests the cohesive energies of Th to Cm missed by up to 1 eV per atom.", "The states at the Fermi level are averaged over about 0.1 eV.", "A label such as Te1 counts that element's sites, in the structure's order.", "The formation energy is relative to bcc Cs, fcc Pd (ferromagnetic in r²SCAN+rVV10, unlike the real metal; the moments lower that metal by about 10 meV per Pd atom), α-Np and trigonal Te.", "Our list of phases has no other structure of this formula, so none was compared.", "A partly filled 5f shell has several states in r²SCAN, and a calculation can end in one that is up to 0.1 eV per atom above the lowest, with another gap and another ranking of the magnetic orders. In our tests, r²SCAN's volumes for metals with moments on uranium, plutonium or americium ran from 6% too small to 15% too large.", "The moments on neptunium are the spins alone, without the orbital moment, which opposes the spin and is usually as large or larger. The real moments on neptunium, and their order, may be quite different, and in many such metals they vanish.", "Neptunium has no stable isotope, so this crystal is radioactive.", "Spin–orbit coupling, which is left out, splits the 5f bands of neptunium, and DFT can miss strong correlation in them, so the real states at the Fermi level may be quite different.", "r²SCAN+rVV10 can give a metal moments that are too large, or that the real one lacks, and can choose the wrong order."], "caution": "Some of these results are doubtful; see the notes after them.", "values": {"formation_energy_eV_per_atom": -0.95, "energy_above_hull_meV_per_atom": 76, "cohesive_energy_eV_per_atom": 3.77, "band_gap_eV": 0.0, "states_at_fermi_level_per_eV_per_atom": 0.55, "unenhanced_sommerfeld_coefficient_mJ_per_K2_per_mol_of_atoms": 1.28, "density_g_per_cm3": 6.76, "volume_Å3_per_atom": 33.44, "magnetic_order": "ferromagnetic", "kind_of_order_is_decided_in_this_method": false, "net_moment_μB_per_formula_unit": 3.0, "dimensions_of_bonding": 3, "is_polar": false, "nearest_neighbours_Å": {"Pd–Te": 2.65, "Np–Te": 3.07, "Cs–Te": 3.74}, "neighbours": {"Cs": "7 Te at 3.74 to 3.97 Å", "Pd": "4 Te (2 at 2.65, 1 at 2.67 and 1 at 2.81 Å) and 2 Pd at 3.02 Å [PdTe₄ tetrahedron]", "Np": "6 Te (2 at 3.07 and 4 at 3.09 Å) [NpTe₆ octahedron]", "Te1": "3 Pd (2 at 2.65 and 1 at 2.67 Å), 1 Np at 3.07 Å and 3 Cs (2 at 3.76 and 1 at 3.97 Å)", "Te2": "1 Pd at 2.81 Å, 2 Np at 3.09 Å and 4 Cs (2 at 3.74 and 2 at 3.90 Å)"}, "shortest_distances_of_other_pairs_Å": {"Pd–Np": 3.7}, "lowest_mixture_of_other_formulas": [{"formula": "CsNpTe2", "space_group": "P6_3/mmc", "share_of_atoms": 0.444, "formation_energy_eV_per_atom": -1.447, "structure_is_from": "Alexandria"}, {"formula": "Cs2Pd3Te4", "space_group": "Fmmm", "share_of_atoms": 0.365, "formation_energy_eV_per_atom": -0.753, "structure_is_by_analogy": true}, {"formula": "Pd20Te7", "space_group": "R-3", "share_of_atoms": 0.115, "formation_energy_eV_per_atom": -0.297, "structure_is_from": "the Materials Project"}, {"formula": "Cs2PdTe2", "space_group": "Immm", "share_of_atoms": 0.075, "formation_energy_eV_per_atom": -0.978, "structure_is_by_analogy": true}], "energy_above_that_mixture_meV_per_atom": 76}, "structure": {"cell": {"a": 16.031, "b": 4.395, "c": 8.959, "beta": 107.52}, "sites": [["Cs", "4i", 0.1348, 0, 0.5602], ["Pd", "4i", 0.3157, 0, 0.0071], ["Np", "2a", 0, 0, 0], ["Te", "4i", 0.1981, 0, 0.1639], ["Te", "4i", 0.482, 0, 0.2303]], "relaxed_in": "r²SCAN+rVV10", "before_relaxation": {"source": "a calculated one from the Alexandria database", "space_group": "C2/m", "cell": {"a": 16.152, "b": 4.457, "c": 8.98, "beta": 107.32}, "sites": [["Cs", "4i", 0.1368, 0, 0.5705], ["Pd", "4i", 0.3202, 0, 0.0142], ["Np", "2a", 0, 0, 0], ["Te", "4i", 0.1939, 0, 0.1585], ["Te", "4i", 0.4862, 0, 0.2262]]}}, "notes_on_the_results": {"notes": ["The hull is built from a list of measured and predicted phases of these elements, in the same method. Most of those were relaxed by a learned potential and then loosely by DFT, which in a few left the potential's cell as it was. Where a further search of such a phase's structure and magnetic order ended lower and lowers the hull, that result counts.", "Through its 4 Te, Pd shares edges with 2 Pd and 2 Np, and corners with 2 Pd (Pd–Te–Pd 112°) and 1 Np. Through its 6 Te, Np shares edges with 4 Pd and 2 Np, and corners with 2 Pd. That count leaves out Cs.", "The magnetic order is undecided, since an order that lay near or below parallel spins in rougher runs has no final run on this structure.", "Its bands and formation energy have no values with spin–orbit coupling, since the further runs for that didn't find the crystal's magnetic state again. Those runs have no gap, with the coupling or without it."]}, "run_times": {"relaxation_and_ground_state": ["The learned potential PET-OMat, first guess at the structure, which DFT may not use (9 atoms): 10 s on 4 vCPUs (AMD EPYC).", "r²SCAN+rVV10 single point (9 atoms, 36 k-points, spin-polarised): 7.0 min on 4 vCPUs (Intel Xeon).", "r²SCAN+rVV10 single point, 12 runs (spin-polarised): from 46 s (9 atoms, 120 k-points, light settings) to 13 min (18 atoms, 60 k-points, light settings) on 16 vCPUs (Intel Xeon), summing to 46 min.", "r²SCAN+rVV10 single point, 5 runs (spin-polarised): from 6.1 min to 62 min (both of those: 18 atoms, 144 k-points) on 32 vCPUs (Intel Xeon), summing to 2.5 h.", "r²SCAN+rVV10 relaxation, 3 runs (spin-polarised): from 5.4 min (9 atoms, 288 k-points, 5 steps) to 13 min (18 atoms, 72 k-points, 5 steps) on 16 vCPUs (Intel Xeon), summing to 25 min.", "r²SCAN+rVV10 relaxation, 2 runs (18 atoms, spin-polarised, 5 steps): 27 min (72 k-points) and 29 min (75 k-points) on 32 vCPUs (Intel Xeon).", "r²SCAN+rVV10 relaxation, with its SCF unconverged (18 atoms, 75 k-points, spin-polarised): 7.8 min on 16 vCPUs (AMD EPYC).", "r²SCAN+rVV10 single point, with its SCF unconverged, 2 runs (spin-polarised): 7.8 min (9 atoms, 330 k-points) and 16 min (18 atoms, 144 k-points) on 16 vCPUs (Intel Xeon).", "r²SCAN+rVV10 single point with band energies, with its SCF unconverged (9 atoms, 330 k-points, bands at 388 k-points, spin-polarised): 8.6 min on 16 vCPUs (Intel Xeon).", "r²SCAN+rVV10 single point with band energies (9 atoms, 330 k-points, bands at 388 k-points, spin-polarised): 3.5 min on 16 vCPUs (AMD EPYC).", "r²SCAN+rVV10 single point with density of states (9 atoms, 84 k-points, 672-point k-mesh for the density of states, spin-polarised): 7.3 min on 16 vCPUs (Intel Xeon).", "r²SCAN+rVV10+SOC single point with density of states (9 atoms, 84 k-points, 672-point k-mesh for the density of states): 40 min on 16 vCPUs (Intel Xeon).", "Together these used 154 vCPU-hours."]}}